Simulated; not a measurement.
{"formula": "RbNb(AsO4)2", "space_group": "C2/m", "property": "Bader charges", "method": {"name": "r²SCAN, with Bader's analysis of the density", "program": "our DFT code", "known_error": "In our tests on over 100 crystals, our DFT code's and VASP's mean charges of an element differed by 0.01 e in the median, and by about 0.3 e at most, in perchlorates, where our DFT code's match a calculation with all the electrons."}, "notes": ["Sites are numbered by element in the order of the structure's list, and are given only where an element's atoms differ by 0.05 e or more.", "A Bader charge is not an oxidation state: in a salt it's usually smaller, and in an alloy it also counts how the atoms share the space.", "Our own script averages the atoms' charges, and gives any maximum of the density on a bond between two like atoms of a non-metal or metalloid to those atoms.", "The remaining notes are on the crystal's structure and ground state.", "In a wide-gap oxide of Ti, V, Nb, Ta, Mo or W, the gap in r²SCAN is typically 0 to 15% below the measured edge of absorption, by our tests."], "values": {"mean_charges_e": {"Rb": 0.91, "Nb": 2.99, "As": 2.86, "O": -1.2}, "charges_of_unlike_sites_e": {"O1": -1.2, "O2": -1.17, "O3": -1.22}, "mean_basin_volumes_Å3": {"Rb": 27.6, "Nb": 8.8, "As": 8.2, "O": 17.2}}, "structure": {"cell": {"a": 8.728, "b": 5.478, "c": 8.469, "beta": 94.24}, "sites": [["Rb", "2a", 0, 0, 0], ["Nb", "2c", 0, 0, 0.5], ["As", "4i", 0.3652, 0, 0.7042], ["O", "4i", 0.2198, 0, 0.5576], ["O", "4i", 0.3139, 0, 0.8847], ["O", "8j", 0.0252, 0.2525, 0.3362]], "relaxed_in": "r²SCAN", "starting_structure": "a calculated one, made by putting other elements into a structure from the Materials Project or the Crystallography Open Database and relaxing it with the learned potential PET-OMat"}, "ground_state": {"method": "r²SCAN", "program": "our DFT code", "energy_above_hull_meV_per_atom": 0, "magnetic_order": "none"}, "notes_on_the_results": {"notes": ["The basins leave out 6% of the cell, where the density is under 0.001 electrons per bohr³."]}, "run_times": {"this_property": ["Our DFT code, r²SCAN single point with Bader charges (12 atoms, 196 k-points): 21 s on 4 vCPUs (Intel Xeon)."]}}